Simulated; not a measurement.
{"formula": "BaOsCl6", "space_group": "R-3m", "property": "magnetocrystalline anisotropy and orbital moments", "method": {"name": "r²SCAN with spin–orbit coupling", "program": "dft", "known_error": "Our tests hardly cover such a crystal, and so don't give its error."}, "notes": ["In the calculated order, spins are opposed in all of the Os–Os pairs at 6.00 Å and in none at 7.62 Å. The real crystal's pattern can be another.", "With 4d and 5d ions we have set three insulators against measurements, whose sizes are uncertain by a factor of two or three. For SrRu₂O₆ and NaOsO₃ r²SCAN gave the measured easy axis, but a smaller size, by up to about five times, or fifteen with canting left out. For (NH₄)₂ReF₆, with rubidium standing in for its ammonium, it gave about twice the size that a powder's susceptibility suggests, and the other sign.", "The finest k-mesh has 175 points, with a smearing of 0.05 eV.", "The anisotropy is for 0 K, and includes the dipolar energy.", "The remaining notes are on the crystal's structure and ground state.", "Without a U, the gap in r²SCAN+rVV10 of a compound with moments on an open d shell can be several times too narrow.", "With spin–orbit coupling a gap in r²SCAN+rVV10 is usually too narrow, so it needn't be nearer the real one than the gap without.", "The magnetic orders were compared without spin–orbit coupling, which is strong on Os, and can change which is lowest.", "r²SCAN+rVV10 can choose the wrong magnetic order, or give one to a crystal that really has none."], "caution": "Some of these results are doubtful; see the notes after them.", "structure": {"cell": {"a": 9.256, "c": 8.154}, "sites": [["Ba", "3a", 0, 0, 0], ["Os", "3b", 0, 0, 0.5], ["Cl", "18h", 0.1171, 0.8829, 0.669]], "relaxed_in": "r²SCAN+rVV10", "starting_structure": "a calculated one, made by putting other elements into a structure from the Materials Project or the Crystallography Open Database and relaxing it with the learned potential PET-OMat"}, "values": {"anisotropy_constant_MJ_per_m3": -60.1, "anisotropy_energy_meV_per_magnetic_atom": -76, "easy_plane_at_right_angles_to": "c", "direction_is_clear_of_the_known_error": null}, "ground_state": {"method": "r²SCAN+rVV10", "program": "dft", "energy_above_hull_meV_per_atom": 19, "magnetic_order": "antiferromagnetic"}, "notes_on_the_results": {"notes": ["Its anisotropy is larger than any that has been measured without f electrons, so it is probably much too high.", "These values may be far off, even in sign, since it is an insulator whose Os has 3 of one spin's d orbitals, and 1 of the other's, over 80% full. In a 4d or 5d ion with four d electrons, spin–orbit coupling may really cancel the moment.", "The anisotropy is from self-consistent runs with spin–orbit coupling, since second variation fails for it. In r²SCAN, without the coupling, the spin moments within atomic spheres are Os ±1.15, Cl ±0.05 μB. Without spin–orbit coupling, and on a rough k-mesh, the gap is about 0.6 eV. With the coupling, the narrowest in the self-consistent runs is 0.37 eV.", "The spins come out lying in the plane at right angles to c. Along c they cost 75.60 meV per magnetic atom more, so K = −60.07 MJ/m³.", "No orbital moments are given, since they come from second variation, which fails for this crystal.", "The remaining notes are on the crystal's structure and ground state.", "The crystal's strongest bonds, judged by their lengths, formed chains before its relaxation, and now form a three-dimensional network.", "By the formula's charges, its Os has four 5d electrons, and in an octahedron spin–orbit coupling usually leaves such an ion with no moment (J = 0). So the real crystal may well have no moments on Os, and no order of them. In our tests K₂OsBr₆ and Ba₂YIrO₆ kept their moments even with the coupling, though both are really non-magnetic (Warzanowski et al., doi:10.1103/PhysRevB.108.125120, 2023; and Hammerath et al., arXiv:1707.06027, 2017)."]}, "run_times": {"this_property": ["r²SCAN single point with force-theorem magnetic anisotropy, stopped by an error (16 atoms, 50 k-points, spin-polarised): 29 s on 16 vCPUs (Intel Xeon).", "r²SCAN single point (16 atoms, 50 k-points, spin-polarised): 35 s on 4 vCPUs (Intel Xeon).", "pymatgen, Ewald sums of magnetic dipoles: 2 s on 4 vCPUs (AMD EPYC).", "r²SCAN+SOC single point, 4 runs (16 atoms): from 71 s (50 k-points) to 4.6 min (175 k-points) on 16 vCPUs (Intel Xeon), summing to 11 min.", "Together these used 3.1 vCPU-hours."]}}